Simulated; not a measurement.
{"formula": "Sc2Ag4Zn5", "space_group": "Fmmm", "property": "optical response and colour of a metal", "method": {"name": "r²SCAN", "program": "dft", "known_error": "In our tests on 21 metals, its reflectance near 633 nm missed the measured one by 4 percentage points in the median, but by 19 to 28 in copper, TiN and AuAl₂, and in an earlier test by 38 in VN."}, "notes": ["The spectrum is that of independent particles, without local fields or spin–orbit coupling. The free electrons' damping isn't calculated, but taken as 0.1 eV. The transitions between bands are smeared by 0.1 eV, and their lifetimes, which would smooth peaks and dips, are left out.", "A reflectance is a flat surface's at normal incidence, and the colour is that of its mirror reflection in daylight. They and ε are means over polarisations. The film is free-standing and has that mean ε, and the sunlight is AM1.5G. The sphere is far smaller than the wavelength, and a value for a range is a mean over photon energy.", "r²SCAN puts the filled d bands of Ag too high, so any transitions from them begin too low, in a true metal by some tenths of an eV.", "The lowest plasmon is taken as the first energy at which ε₁ rises through zero with an ε₂ under 2, or under 5 if that zero is sharp. The strongest peak of energy loss can lie far higher. Over 8 eV ε₁ often grazes zero, so the plasmon can be many eV wide, and another zero could have counted. Its energy hasn't been tested against measurement."], "caution": "The crystal's structure or ground state is in some doubt; see the notes after the results.", "structure": {"cell": {"a": 5.172, "b": 8.694, "c": 17.648}, "sites": [["Sc", "8i", 0, 0, 0.3999], ["Ag", "16m", 0, 0.1639, 0.1301], ["Zn", "4a", 0, 0, 0], ["Zn", "8e", 0.25, 0.25, 0], ["Zn", "8f", 0.25, 0.25, 0.25]], "relaxed_in": "r²SCAN", "starting_structure": "a guess, made by putting other elements into a known structure and scaling its cell"}, "values": {"unscreened_plasma_energy_of_free_electrons_eV": 3.96, "least_unscreened_plasma_energy_over_polarisations_eV": 3.45, "polarisation_of_plasmon_and_onset": "along c", "lowest_plasmon_eV": 10.51, "interband_onset_eV": null, "reflectance_percent": {"450 nm": 52, "550 nm": 58, "633 nm": 66, "650 nm": 67}, "permittivity_at_633_nm": {"ε1": -9.3, "ε2": 15}, "interband_ε2": {"0.5 eV": 87, "0.75 eV": 53, "1 eV": 40, "1.25 eV": 28, "1.5 eV": 22, "2 eV": 14, "3 eV": 9.9, "5 eV": 6.1}, "plasmonic_quality_−ε1/ε2_at_633_nm": 0.62, "colour_CIELAB": {"L*": 81, "a*": 3, "b*": 7, "C*": 7}, "sunlight_absorbed_by_an_opaque_piece_percent": 35, "daylight_through_a_10_nm_film_percent": 32, "width_of_hyperbolic_range_eV": 0.0, "absorption_of_a_small_sphere_in_water_um2_per_um3": {"400 to 700 nm": 21, "700 to 1350 nm": 4.6}, "mean_interband_ε2_from_800_to_2500_nm": 42}, "ground_state": {"method": "r²SCAN", "program": "dft", "energy_above_hull_meV_per_atom": 94, "magnetic_order": "none"}, "notes_on_the_results": {"notes": ["The free electrons' plasma energy is 3.96 eV (4.0 along a, 3.4 along b and 4.4 along c). The plasmon is given for light polarised along c, where the crystal conducts best. With the transitions between bands, the lowest plasmon lies at 10.51 eV, where that polarisation's ε₁ rises through zero and ε₂, with the free electrons' part, is 1.2.", "For light polarised along c, the ε₂ of the transitions between bands is already over 1 at 0.3 eV, the lowest energy that is looked at, so no onset is given. A clear window, in which it stays under 1 just above the plasmon, is looked for only where the plasmon lies under 5 eV.", "At 633 nm, by axis, ε is −12 + 21i along a, −3.5 + 16i along b and −13 + 8.3i along c. Depending on the polarisation, it reflects 67% along a, 55% along b and 76% along c, a contrast of 21 points.", "The absorption of a small sphere of it in water has no strong, clear peak between 0.5 and 5 eV, but rises to 89 μm² per μm³ by 5 eV. The sphere's plasmon needs ε₁ near −3.5 and a small ε₂.", "From 1.43 eV to 1.66 eV, ε₁ is negative for one polarisation and positive for another. But to count as hyperbolic it has to be larger in size than ε₂ in both, and no such range is 0.05 eV wide. Within that stretch it comes nearest at 1.52 eV, where ε is −4.4 + 29i along a, 3.0 + 20i along b and −27 + 18i along c.", "The remaining notes are on the crystal's structure and ground state.", "The crystal's relaxation moved far from the starting structure."]}, "run_times": {"this_property": ["r²SCAN single point with independent-particle optics (11 atoms, 300 k-points, 150-point k-mesh for the optics, 150 bands, k·p interpolation between the k-points): 2.2 min on 4 vCPUs (AMD EPYC)."]}}